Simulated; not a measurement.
{"formula": "Rb2Cd2InCl7", "space_group": "I4/mmm", "property": "refractive index and optical absorption", "method": {"name": "r²SCAN+rVV10 by independent particles, moved to HSE06's gap, without excitons, local fields, phonons or spin–orbit coupling", "program": "dft", "known_error": "In our tests on 54 crystals with direct gaps over 1.2 eV, it missed the refractive index measured below the gap by 3% on average, while Abbe numbers were about a quarter too high, and absorption near the edge was often only half the measured."}, "notes": ["The onsets share the error of HSE06's gap. In our tests on 31 oxides and halides of Zn, Cd, Ga, In, Ge, Sn or Sb, HSE06's gap was nearly always narrower than the measured one, by 0.55 eV on average.", "Coordinates of k are in the reciprocal axes of the conventional cell.", "The remaining notes are on the crystal's structure and ground state.", "The gap of a halide in r²SCAN+rVV10 is typically 25 to 35% too narrow, by our tests."], "structure": {"cell": {"a": 5.165, "c": 26.176}, "sites": [["Rb", "4e", 0, 0, 0.1794], ["Cd", "4e", 0, 0, 0.4], ["In", "2a", 0, 0, 0], ["Cl", "2b", 0, 0, 0.5], ["Cl", "4e", 0, 0, 0.3023], ["Cl", "8g", 0, 0.5, 0.094]], "relaxed_in": "r²SCAN+rVV10", "starting_structure": "a calculated one from the Alexandria database"}, "values": {"refractive_index_at_long_wavelengths": 1.8, "electronic_permittivity": 3.25, "refractive_index_at_589_nm": 1.84, "refractive_index_at_589_nm_by_polarisation": {"across c": 1.84, "along c": 1.85}, "birefringence_at_long_wavelengths": 0.002, "birefringence_at_589_nm": 0.002, "abbe_number": 27, "onset_of_direct_absorption_at_1_per_μm_eV": 4.51, "onset_above_band_gap_eV": 0.95, "onset_of_direct_absorption_at_10_per_μm_eV": 5.32, "direct_absorption_at_589_nm_per_μm": 0, "efficiency_of_an_ideal_solar_cell_0.5_μm_thick_by_direct_absorption_percent": 0.0}, "ground_state": {"method": "r²SCAN+rVV10", "program": "dft", "energy_above_hull_meV_per_atom": 46, "magnetic_order": "none"}, "notes_on_the_results": {"notes": ["Every transition is moved up by 0.62 eV, which makes the least direct gap 4.07 eV, as in HSE06. The band gap in HSE06 is 3.56 eV, and without phonons nothing is absorbed between the two.", "The transition across r²SCAN+rVV10's least direct gap, at a point near k = (0, 0, 0.67), is weak: its Kane energy 2|p|²/m is 0.07 eV, as a mean over polarisations (0.00 across c and 0.20 along c). The first transition at that point whose mean Kane energy is 1 eV or more lies 0.72 eV higher.", "Direct absorption that is under 1 per μm, but can still matter in a thick piece, begins at the least direct gap of 4.07 eV.", "Some polarisation reaches 1 per μm at 4.48 eV, and at 4.59 eV all of them do, a spread of 0.11 eV. By axis, it is first reached at 4.48 eV across c and 4.59 eV along c.", "Up to 11 eV, the mean ε₂, smoothed by 0.1 eV, has peaks of 4.1 at 5.9 eV, 3.2 at 7.7 eV and 3.0 at 10.4 eV."]}, "run_times": {"this_property": ["HSE06 single point with band energies (12 atoms, 25 k-points, bands at 5 k-points): 23 s on 16 vCPUs (Intel Xeon).", "r²SCAN+rVV10 single point with independent-particle optics (12 atoms, 64 k-points, 122 bands, k·p interpolation between the k-points): 38 s on 4 vCPUs (Intel Xeon).", "r²SCAN+rVV10 single point with independent-particle optics (12 atoms, 64 k-points, 1 k-point for the optics, 27 empty bands): 52 s on 4 vCPUs (Intel Xeon).", "Together these used 12 vCPU-minutes."]}}